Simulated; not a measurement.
{"formula": "RbKSiTeS2", "space_group": "C2/m", "property": "relaxed structure and formation energy", "method": {"name": "r²SCAN+rVV10", "program": "dft"}, "notes": ["A learned potential took the relaxation's first steps, and DFT finished it. No distortion of lower symmetry was looked for, except any that an order of spins or orbitals brings, so the crystal may be unstable against one.", "The values with spin–orbit coupling rest on a further run, with no atom moved. All the others leave it out.", "The hull is built from a list of measured and predicted phases of these elements, in the same method. Most of those were relaxed by a learned potential and then loosely by DFT, which in a few left the potential's cell as it was.", "A label such as S1 counts that element's sites, in the structure's order.", "The formation energy is relative to bcc Rb, bcc K, diamond Si, trigonal Te and orthorhombic S₈.", "Our list of phases has no other structure of this formula, so none was compared.", "The gap in r²SCAN+rVV10 is typically 20 to 30% too narrow, by our tests."], "structure": {"cell": {"a": 14.197, "b": 7.051, "c": 9.83, "beta": 127.95}, "sites": [["Rb", "4i", 0.167, 0, 0.7817], ["K", "4i", 0.4067, 0, 0.6541], ["Si", "4i", 0.1139, 0, 0.1797], ["Te", "4i", 0.3094, 0, 0.2386], ["S", "4g", 0, 0.2297, 0], ["S", "4i", 0.1219, 0, 0.3969]], "relaxed_in": "r²SCAN+rVV10", "before_relaxation": {"source": "a calculated one from the Open Quantum Materials Database", "space_group": "C2/m", "cell": {"a": 14.507, "b": 7.136, "c": 10.107, "beta": 128.22}, "sites": [["Rb", "4i", 0.1687, 0, 0.7875], ["K", "4i", 0.4024, 0, 0.645], ["Si", "4i", 0.1118, 0, 0.1769], ["Te", "4i", 0.3063, 0, 0.2375], ["S", "4g", 0, 0.228, 0], ["S", "4i", 0.1187, 0, 0.389]]}}, "values": {"formation_energy_eV_per_atom": -1.12, "energy_above_hull_meV_per_atom": 27, "cohesive_energy_eV_per_atom": 3.66, "band_gap_eV": 2.46, "gap_is_direct": false, "least_direct_gap_eV": 2.5, "density_g_per_cm3": 2.95, "volume_Å3_per_atom": 32.33, "magnetic_order": "none", "formation_energy_with_spin_orbit_eV_per_atom": -1.117, "band_gap_with_spin_orbit_eV": 2.38, "least_direct_gap_with_spin_orbit_eV": 2.38, "dimensions_of_bonding": 3, "is_polar": false, "nearest_neighbours_Å": {"Si–S": 2.07, "Si–Te": 2.46, "K–S": 3.19, "Rb–S": 3.32}, "neighbours": {"Rb": "2 S at 3.32 and 3.43 Å and 3 Te (2 at 3.56 and 1 at 3.62 Å) [RbS₂Te₃ square pyramid]", "K": "5 S (1 at 3.19, 2 at 3.38 and 2 at 3.55 Å) and 2 Te at 3.41 and 3.48 Å", "Si": "3 S (1 at 2.07 and 2 at 2.20 Å) and 1 Te at 2.46 Å [SiS₃Te tetrahedron, angles 95 to 115°]", "Te": "1 Si at 2.46 Å, 2 K at 3.41 and 3.48 Å and 3 Rb (2 at 3.56 and 1 at 3.62 Å)", "S1": "2 Si at 2.20 Å (85° apart) and 2 K at 3.38 Å", "S2": "1 Si at 2.07 Å, 3 K (1 at 3.19 and 2 at 3.55 Å) and 2 Rb at 3.32 and 3.43 Å"}, "shortest_distances_of_other_pairs_Å": {"Si–Si": 2.98, "K–Si": 3.9}, "lowest_mixture_of_other_formulas": [{"formula": "RbKSiS3", "space_group": "C2/m", "share_of_atoms": 0.4, "formation_energy_eV_per_atom": -1.318, "structure_is_from": "OQMD"}, {"formula": "K3SiTe3", "space_group": "C2/m", "share_of_atoms": 0.233, "formation_energy_eV_per_atom": -0.974, "structure_is_from": "the Materials Project"}, {"formula": "Rb2Si2S5", "space_group": "C2/c", "share_of_atoms": 0.15, "formation_energy_eV_per_atom": -1.181, "structure_is_by_analogy": true}, {"formula": "Rb2SiTe4", "space_group": "P2_1/c", "share_of_atoms": 0.117, "formation_energy_eV_per_atom": -0.715, "structure_is_by_analogy": true}, {"formula": "Rb2SiS3", "space_group": "C2/m", "share_of_atoms": 0.1, "formation_energy_eV_per_atom": -1.32, "structure_is_from": "the Materials Project"}], "energy_above_that_mixture_meV_per_atom": 27}, "notes_on_the_results": {"notes": ["Through its 1 Te and 3 S, Si shares an edge with 1 Si. That count leaves out Rb and K.", "No moments survive from a start with parallel spins.", "The band gap is indirect, from Γ to the zone-boundary point k = (1, 0, −0.5). The least direct gap lies at the zone-boundary point k = (1, 0, −0.5). Here k is in the reciprocal axes of the conventional cell."], "on_the_method": {"known_error": "On compounds with a large volume per atom in our tests, it missed measured formation enthalpies by 0.06 eV per atom and volumes by 1.7% on average. Its competing phases and elements may have used any of our builds. Put on one zero, their energies agreed within 0.13 meV per atom in nine of ten, but about one magnetic run in fifty ended in another state."}}, "run_times": {"relaxation_and_ground_state": ["The learned potential PET-MAD, first guess at the structure, which DFT may not use (12 atoms): 19 s on 4 vCPUs (AMD EPYC).", "r²SCAN+rVV10 single point, 2 runs (12 atoms): 5 s (18 k-points) and 15 s (24 k-points, spin-polarised) on 4 vCPUs (Intel Xeon).", "r²SCAN+rVV10 single point (12 atoms, 108 k-points): 16 s on 16 vCPUs (Intel Xeon).", "r²SCAN+rVV10 relaxation (12 atoms, 24 k-points, 6 steps): 10 s on 16 vCPUs (Intel Xeon).", "r²SCAN+rVV10 single point with band energies (12 atoms, 30 k-points, bands at 62 k-points): 15 s on 16 vCPUs (Intel Xeon).", "r²SCAN+rVV10 single point with band energies (12 atoms, 30 k-points, bands at 10 k-points): 11 s on 4 vCPUs (Intel Xeon).", "r²SCAN+rVV10+SOC single point with band energies (12 atoms, 18 k-points, bands at 12 k-points): 16 s on 16 vCPUs (Intel Xeon).", "Together these used 19 vCPU-minutes."]}}